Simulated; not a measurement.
{"reaction": "Pt(dmae)2 → Pt(dmae) + dmae", "what": "Loss of dmae from bis(2-dimethylaminoethoxo)platinum as a radical, in the gas", "ligands": {"dmae": "2-dimethylaminoethoxo"}, "about": "Each species is calculated as one uncharged molecule in vacuum, in its lowest form found, whatever its form in a real solid, liquid or vapour. Molecules are chosen to fill series, and some have never been made.", "series": ["Loss of dmae from M(dmae)2 as a radical, in the gas", "Loss of X from PtX2 as a radical, in the gas"], "method": {"program": "The DFT code, in Gaussian basis sets, with all electrons and scalar relativity (X2C).", "structures": "Shapes, conformers and spins were searched with the learned potential OrbMol-v2. The lowest few of each spin were then relaxed in PBE0-D3(BJ), which also gave the harmonic vibrations. That used x2c-TZVPPall on C and H, and the energies' basis on other atoms.", "energies": "Single points on those structures, each with a search for lower electronic states, in x2c-TZVPPall (quadruple zeta from K on) with added diffuse functions, and with no counterpoise correction. Open shells are unrestricted, and so is a singlet where that lowers it. Each species has the spin that is lowest in ωB97M-V, which is the main method. ωB97M(2) is a double hybrid. Its second-order term can fail badly for a partly filled d shell, above all in the first row.", "CCSD(T)": "On restricted Hartree–Fock orbitals, in x2c-TZVPPall, plus MP2's change on going to x2c-QZVPPall with added diffuse functions. Hf to Hg instead have cc-pwCVTZ-PP and cc-pwCVQZ-PP, with core potentials. The valence is correlated, with any shells just under it, and the rest is frozen. It isn't extrapolated to a complete basis.", "thermal_terms": "An ideal gas at 1 bar, of rigid rotors with PBE0-D3(BJ)'s unscaled harmonic vibrations. The entropy of modes under about 100 cm⁻¹ is damped by Grimme's formula. Only one conformer counts, so entropies and free energies of floppy molecules are rough. All the methods share these terms, and the spin–orbit shift.", "charges_and_bond_orders": "Intrinsic charges and spin populations come from the DFT code's own form of intrinsic atomic orbitals, and bond orders are Wiberg–Mayer indices in similar orbitals.", "spin_orbit_coupling": "Its shift is that of self-consistent two-component PBE0, in a triple-zeta basis with spin–orbit core potentials on heavy atoms. A light degenerate radical has its first-order lowering instead, and a free F, Cl or Br atom has its hydride's shift plus that lowering (an atom's from the DFT code's built-in PBE atom)."}, "check_against_measurements": "This reaction counts as unchecked, as the check had too few cases like it. On 30 measured transition metals' bond enthalpies (nearly all to F, Cl or methyl, and none of them to Zr or Hf), ωB97M-V is off by a mean of 18 kJ/mol (4.8%), and passes the marks that were set beforehand.", "check_of_the_search": "Of 139 random reactions that were searched again, with 2.5 times the effort and other random starts, 0 of 263 species and 2 of 32 saddles came out over 4 kJ/mol lower. The largest fall in a barrier was 41 kJ/mol (13%). The reaction enthalpies moved by a mean of 0.1 kJ/mol (0.04%). That leaves out 1 whose repeat hadn't ended.", "doubts": ["Some of these results are doubtful; see the notes after them."], "products_less_reactants": {"enthalpy_at_298_K_kJ_per_mol": {"ωB97M-V": 512.7, "PBE0-D3(BJ)": 490.5, "r²SCAN-D4": 484.9, "ωB97M(2)": 548.5, "CCSD(T)": 548.1}, "agreement": "The 5 values agree on its sign. They span 64 kJ/mol, or 12% of ωB97M-V's.", "its_parts_kJ_per_mol": {"ωB97M-V electronic energy": 531.2, "spin–orbit shift": -3.3, "PBE0-D3(BJ) zero-point energy": -19.7, "heating to 298 K": 4.4}, "PBE0-D3(BJ)_entropy_at_298_K_J_per_mol_K": 255, "ωB97M-V_Gibbs_energy_at_1_bar_kJ_per_mol": {"298 K": 437, "500 K": 384, "700 K": 332}, "D3(BJ)_dispersion's_part_of_PBE0's_value_kJ_per_mol": 25.4}, "the_broken_bond_in_PBE0-D3(BJ)": {"ligand": "dmae", "binds": "by 2 of its 2 possible donor atoms", "distances_Å": {"Pt–O": 2.004, "Pt–N": 2.047}, "sum_of_those_bonds'_orders": 0.91, "ligand's_intrinsic_charge_e": -0.33, "ligand's_Bader_charge_e": -0.39, "electronic_energy_to_part_the_unrelaxed_fragments_kJ_per_mol": 558, "their_relaxation_afterwards_kJ_per_mol": {"the rest": -11, "the ligand": -37}}, "ceilings_on_the_rate": {"method": "A rough ceiling, as no path was searched: the equilibrium constant, times the rate at which the two products would rejoin if every collision of hard spheres 5 Å across did so, and at most kT/h. A barrier to rejoining, a change of spin or the need to line up makes the real rate lower, perhaps by powers of ten. It's the forward rate alone, in the high-pressure limit, so a small molecule at a reactor's pressure can be far slower, and a surface far faster. The rates aren't checked against measurements, and an error of 10 kJ/mol changes one 8-fold at 300 °C. The methods share their entropies, whose error can be tenfold too, and isn't in the spread.", "200 °C": {"log10_of_the_rate_per_s": {"ωB97M-V": -33.5, "PBE0-D3(BJ)": -31.1, "r²SCAN-D4": -30.5, "ωB97M(2)": -37.5, "CCSD(T)": -37.4}, "spread_across_methods_in_powers_of_ten": 7.0, "in_ωB97M-V": {"set_by": "the products' parting", "ΔH_kJ_per_mol": 512, "log10_of_the_prefactor_of_exp(−ΔH/RT)_per_s": 23.0}}, "300 °C": {"log10_of_the_rate_per_s": {"ωB97M-V": -23.7, "PBE0-D3(BJ)": -21.6, "r²SCAN-D4": -21.1, "ωB97M(2)": -26.9, "CCSD(T)": -26.9}, "spread_across_methods_in_powers_of_ten": 5.8, "in_ωB97M-V": {"set_by": "the products' parting", "ΔH_kJ_per_mol": 511, "log10_of_the_prefactor_of_exp(−ΔH/RT)_per_s": 22.9}}, "400 °C": {"log10_of_the_rate_per_s": {"ωB97M-V": -16.7, "PBE0-D3(BJ)": -15.0, "r²SCAN-D4": -14.6, "ωB97M(2)": -19.5, "CCSD(T)": -19.5}, "spread_across_methods_in_powers_of_ten": 4.9, "in_ωB97M-V": {"set_by": "the products' parting", "ΔH_kJ_per_mol": 510, "log10_of_the_prefactor_of_exp(−ΔH/RT)_per_s": 22.8}}}, "species": [{"species": "Pt(dmae)2", "name": "bis(2-dimethylaminoethoxo)platinum", "formula": "C8H20N2O2Pt", "spin": "singlet", "spins_tried": ["singlet", "triplet"], "starts_relaxed": {"by the learned potential": 38, "by DFT, until clearly higher": 2}, "in_PBE0-D3(BJ)": {"bonds_to_the_centre": [{"ligand": "dmae", "count": 2, "binds": "by 2 of its 2 possible donor atoms", "distances_Å": {"Pt–O": 2.004, "Pt–N": 2.047}, "sum_of_those_bonds'_orders": 0.91, "ligand's_intrinsic_charge_e": -0.33}], "angles_degrees": {"N–Pt–N": [179], "N–Pt–O": [85, 95], "O–Pt–O": [179]}, "centre's_charge_e": {"intrinsic": 0.67, "Bader": 0.77}, "dipole_moment_D": 0.43, "highest_filled_level_eV": -4.73, "orbital_gap_eV": 4.54, "zero_point_energy_kJ_per_mol": 767.0, "entropy_at_298_K_J_per_mol_K": 495, "strongest_harmonic_infrared_bands_[cm⁻¹,km/mol]": [[1131, 261], [2909, 233], [2997, 145], [3021, 128], [3029, 297]], "atoms_Å": "Pt 0.000 0.000 0.000; O 1.648 0.750 -0.859; C 2.759 0.125 -0.321; C 2.483 -1.358 -0.157; N 1.219 -1.529 0.609; C 0.610 -2.838 0.342; C 1.458 -1.405 2.054; H 3.051 0.553 0.656; H 3.629 0.246 -0.982; H 2.316 -1.791 -1.144; H 3.294 -1.904 0.340; H -0.350 -2.883 0.854; H 1.269 -3.640 0.693; H 0.443 -2.942 -0.728; H 1.930 -0.449 2.266; H 0.501 -1.453 2.569; H 2.109 -2.218 2.396; O -1.653 -0.771 0.828; C -2.609 0.225 0.933; C -2.602 1.075 -0.323; N -1.213 1.547 -0.575; C -0.906 2.732 0.239; C -1.016 1.884 -1.990; H -3.611 -0.213 1.052; H -2.448 0.872 1.815; H -2.881 0.447 -1.169; H -3.283 1.934 -0.276; H -1.549 3.569 -0.061; H 0.140 2.994 0.089; H -1.070 2.508 1.290; H 0.031 2.140 -2.142; H -1.257 1.016 -2.600; H -1.661 2.724 -2.273"}}, {"species": "Pt(dmae)", "name": "(2-dimethylaminoethoxo)platinum", "formula": "C4H10NOPt", "spin": "doublet", "⟨S²⟩_in_ωB97M-V": 0.759, "spins_tried": ["doublet", "quartet"], "starts_relaxed": {"by the learned potential": 30, "by DFT, until clearly higher": 2}, "in_PBE0-D3(BJ)": {"bonds_to_the_centre": [{"ligand": "dmae", "count": 1, "binds": "by 2 of its 2 possible donor atoms", "distances_Å": {"Pt–O": 1.972, "Pt–N": 2.206}, "sum_of_those_bonds'_orders": 1.13, "ligand's_intrinsic_charge_e": -0.29}], "angles_degrees": {"N–Pt–O": [86]}, "centre's_charge_e": {"intrinsic": 0.29, "Bader": 0.29}, "centre's_intrinsic_spin_population": 0.73, "dipole_moment_D": 5.0, "highest_filled_level_eV": -5.02, "orbital_gap_eV": 2.94, "zero_point_energy_kJ_per_mol": 378.9, "entropy_at_298_K_J_per_mol_K": 395, "strongest_harmonic_infrared_bands_[cm⁻¹,km/mol]": [[1119, 99], [2942, 90], [2999, 77], [3006, 64], [3015, 104]], "atoms_Å": "Pt 0.000 0.000 0.000; O -1.013 0.132 1.687; C -0.987 1.449 2.116; C 0.382 2.081 1.907; N 0.787 2.002 0.488; C 2.233 2.136 0.354; C 0.113 3.025 -0.309; H -1.205 1.478 3.193; H -1.759 2.062 1.621; H 1.114 1.513 2.482; H 0.403 3.127 2.241; H 2.723 1.341 0.912; H 2.509 2.054 -0.697; H 2.574 3.109 0.734; H -0.965 2.907 -0.227; H 0.395 2.914 -1.355; H 0.396 4.029 0.035"}}, {"species": "dmae", "name": "2-dimethylaminoethoxyl radical", "formula": "C4H10NO", "smiles": "CN(C)CC[O]", "spin": "doublet", "⟨S²⟩_in_ωB97M-V": 0.758}], "notes_on_the_results": {"doubts": ["ωB97M-V's reaction energy is 35 kJ/mol below CCSD(T)'s 567 (both electronic), so the main value is unsure.", "The reaction energy by ωB97M(2) lies 36 kJ/mol outside the range of ωB97M-V, PBE0-D3(BJ) and r²SCAN-D4. Either side may be wrong, as where one determinant describes a species badly."]}, "run_times": ["search over shapes, conformers and spins, with the learned potential OrbMol-v2, 3 runs (16 to 33 atoms): 55 to 424 s each on 4 vCPUs (AMD EPYC).", "PBE0-D3(BJ) relaxations and vibrations, in the DFT code (33 atoms): 822 s on 16 vCPUs (AMD EPYC).", "single points in four functionals, with PBE0's charges and bond orders, in the DFT code (33 atoms): 348 s on 16 vCPUs (AMD EPYC).", "PBE0-D3(BJ) relaxations and vibrations, in the DFT code (17 atoms): 538 s on 8 vCPUs (AMD EPYC).", "single points in four functionals, with PBE0's charges and bond orders, in the DFT code (17 atoms): 511 s on 8 vCPUs (AMD EPYC).", "PBE0-D3(BJ) relaxations and vibrations, in the DFT code (16 atoms): 90 s on 4 vCPUs (AMD EPYC).", "single points in four functionals, with PBE0's charges and bond orders, in the DFT code (16 atoms): 119 s on 4 vCPUs (AMD EPYC).", "PBE0 single points without and with spin–orbit coupling, in the DFT code (33 atoms): 47 s on 16 vCPUs (AMD EPYC).", "CCSD(T) in a triple-zeta basis, and MP2 in a quadruple-zeta one, in the DFT code (33 atoms): 85 s on one H200.", "PBE0 single points without and with spin–orbit coupling, in the DFT code (17 atoms): 130 s on 8 vCPUs (AMD EPYC).", "CCSD(T) in a triple-zeta basis, and MP2 in a quadruple-zeta one, in the DFT code, in which at least one calculation stopped for want of memory (17 atoms): 614 s on 16 vCPUs (AMD EPYC).", "CCSD(T) in a triple-zeta basis, and MP2 in a quadruple-zeta one, in the DFT code (17 atoms): 3,118 s on 32 vCPUs (AMD EPYC).", "PBE0 single points without and with spin–orbit coupling, in the DFT code (16 atoms): 62 s on 4 vCPUs (AMD EPYC).", "CCSD(T) in a triple-zeta basis, and MP2 in a quadruple-zeta one, in the DFT code (16 atoms): 837 s on 16 vCPUs (AMD EPYC).", "PBE0-D3(BJ) single points of the two unrelaxed fragments, in the DFT code (17 atoms): 32 s on 8 vCPUs (AMD EPYC)."]}